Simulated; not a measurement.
{"formula": "MgRuZn2", "space_group": "P4/mmm", "property": "optical response and colour of a metal", "method": {"name": "r²SCAN", "program": "dft", "known_error": "In our tests on 21 metals, its reflectance near 633 nm missed the measured one by 4 percentage points in the median, but by 19 to 28 in copper, TiN and AuAl₂, and in an earlier test by 38 in VN."}, "notes": ["The spectrum is that of independent particles, without local fields or spin–orbit coupling. The free electrons' damping isn't calculated, but taken as 0.1 eV. The transitions between bands are smeared by 0.1 eV, and their lifetimes, which would smooth peaks and dips, are left out.", "A reflectance is a flat surface's at normal incidence, and the colour is that of its mirror reflection in daylight. They and ε are means over polarisations. The film is free-standing and has that mean ε, and the sunlight is AM1.5G. The sphere is far smaller than the wavelength, and a value for a range is a mean over photon energy. The dip is the lowest clear local minimum from 390 to 750 nm, and its place is only rough.", "These are the figures of the magnetic order that is given, and can change much with that order. The plasma energy and colour can be far off if the moments are false.", "The lowest plasmon is taken as the first energy at which ε₁ rises through zero with an ε₂ under 2, or under 5 if that zero is sharp. The strongest peak of energy loss can lie far higher. Over 8 eV ε₁ often grazes zero, so the plasmon can be many eV wide, and another zero could have counted. Its energy hasn't been tested against measurement.", "The remaining notes are on the crystal's structure and ground state.", "r²SCAN can give a metal moments that are too large, or that the real one lacks, and can choose the wrong order."], "caution": "The crystal's structure or ground state is in some doubt; see the notes after the results.", "values": {"unscreened_plasma_energy_of_free_electrons_eV": 5.25, "least_unscreened_plasma_energy_over_polarisations_eV": 4.45, "polarisation_of_plasmon_and_onset": "across c", "lowest_plasmon_eV": 15.27, "interband_onset_eV": null, "reflectance_percent": {"450 nm": 41, "550 nm": 39, "633 nm": 41, "650 nm": 43}, "permittivity_at_633_nm": {"ε1": 1.4, "ε2": 11}, "dip_in_reflectance": {"wavelength_nm": 510, "reflectance_percent": 38}, "interband_ε2": {"0.5 eV": 45, "0.75 eV": 27, "1 eV": 17, "1.25 eV": 13, "1.5 eV": 11, "2 eV": 10, "3 eV": 13, "5 eV": 10}, "colour_CIELAB": {"L*": 69, "a*": 3, "b*": -2, "C*": 4}, "sunlight_absorbed_by_an_opaque_piece_percent": 46, "daylight_through_a_10_nm_film_percent": 39, "width_of_hyperbolic_range_eV": 0.0, "absorption_of_a_small_sphere_in_water_um2_per_um3": {"400 to 700 nm": 16, "700 to 1350 nm": 9.0}, "mean_interband_ε2_from_800_to_2500_nm": 21}, "structure": {"cell": {"a": 3.952, "c": 3.669}, "sites": [["Mg", "1a", 0, 0, 0], ["Ru", "1c", 0.5, 0.5, 0], ["Zn", "2e", 0, 0.5, 0.5]], "relaxed_in": "r²SCAN", "starting_structure": "a calculated one from the Alexandria database"}, "ground_state": {"method": "r²SCAN", "program": "dft", "energy_above_hull_meV_per_atom": 82, "magnetic_order": "ferromagnetic", "kind_of_order_is_decided_in_this_method": false}, "notes_on_the_results": {"notes": ["The free electrons' plasma energy is 5.25 eV (5.6 across c and 4.5 along c). The plasmon is given for light polarised across c, where the crystal conducts best. That polarisation's ε₁ first rises through zero at 1.93 eV, but with an ε₂ of 10 that is too damped to count as a plasmon. The lowest zero that is sharp, or has little loss, is the plasmon at 15.27 eV.", "Up to 8 eV, the mean ε₂ of the transitions between bands has a local peak of 19 at 3.7 eV. For light polarised across c, the ε₂ of the transitions between bands is already over 1 at 0.3 eV, the lowest energy that is looked at, so no onset is given. A clear window, in which it stays under 1 just above the plasmon, is looked for only where the plasmon lies under 5 eV.", "The absorption of a small sphere of it in water has no strong, clear peak between 0.5 and 5 eV, but rises to 50 μm² per μm³ by 5 eV. The sphere's plasmon needs ε₁ near −3.5 and a small ε₂.", "From 1.56 eV to 1.92 eV, ε₁ is negative for one polarisation and positive for another, and that is the widest of several such stretches. But to count as hyperbolic it has to be larger in size than ε₂ in both, and no such range is 0.05 eV wide. Within that stretch it comes nearest at 1.72 eV, where ε is −2.1 + 11i across c and 2.2 + 12i along c.", "The remaining notes are on the crystal's structure and ground state.", "The magnetic order is undecided, since the lowest states are too close to rank with confidence.", "The ground state leaves out spin–orbit coupling, which is strong on Ru, and can change or remove the moments, and with them the order and any gap."]}, "run_times": {"this_property": ["r²SCAN single point with independent-particle optics (4 atoms, 3,600 k-points, 900-point k-mesh for the optics, 51 bands, k·p interpolation between the k-points, spin-polarised): 61 s on 4 vCPUs (AMD EPYC)."]}}